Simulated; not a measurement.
{"step": "Ni(tmeda)(CH3)Cl* → Ni(tmeda)Cl* + CH3*", "abbreviations": {"tmeda": "tetramethylethylenediamine, C6H16N2"}, "face": "NiAl(110)", "about": "Part of a network of reactions for the thermal atomic layer deposition of NiAl on itself. The slab was cut from the crystal at rev-vdW-DF2's lattice (a = 2.881 Å), and is 6.2 Å thick, with its lowest 50% of atoms held and Al and Ni outermost. In rev-vdW-DF2 it had the lowest surface energy of 8 endings of 5 low-index faces that aren't polar, each in its smallest cell, at chemical potentials midway between those of the film's equilibria with its two neighbouring solids. In rev-vdW-DF2's tests of this slab with Cl, CO and an adatom, a finer k-mesh than the energies' moved an energy of adsorption by up to 0.02 eV (1.2%), a wider cell (where the site was the same) by 0.01 eV (1.1%), and more held layers by 0.04 eV (2.9%), where the percentages are of those energies' mean size.", "method": "Plane-wave PAW DFT in our DFT code. rev-vdW-DF2 made the structures and vibrations, from starts that learned potentials proposed, and r²SCAN+rVV10, optB88-vdW and RPBE are single points on those structures. optB88-vdW is close kin to rev-vdW-DF2, so their agreement shows little, and RPBE has no dispersion, so it binds large fragments too weakly. A star marks what is adsorbed. Each fragment is alone in its cell on a clean face, where a film that grows is crowded and rough. Energies are electronic, with no zero-point energy unless they say so. The slab is Al56Ni56, with its lowest 56 atoms held, in a cell of 1.64 nm² by 25 Å, with a dipole correction. Its k-mesh is 2×2 shifted for structures and 3×3 for energies, which are extrapolated from a Gaussian smearing of 0.2 eV. Each energy had a search for lower electronic states. rev-vdW-DF2's also tested for a magnet, and the other methods have spin only where it found one. Wavenumbers are with the slab held still, so by the reduced mass the stretch of a bond to one of its atoms is too low, by up to about half where that atom is much the lighter. Reactants and products are each at their lowest found, and apart, from runs that aren't among those timed here. Atoms count as bonded within 1.22 times the sum of their covalent radii plus 0.1 Å, and hollows of different stacking aren't told apart.", "search": "The learned potential PET-MAD began 18 scans and 40 guesses with the bonds half made, and refined the lowest, which it also tried at 24 other places. Another learned potential climbed from 32 copies of the lowest tops. DFT tried 1 of the lowest paths, and a lower one may exist. Moves between sites and conformers are taken to be faster than the step. One calculator jumped between all these structures, which is the likely cause of any warning on its trajectory's energy.", "known_errors": ["Against 15 barriers of small molecules on Ru, Rh, Ir and NiAl, derived from measurements (three are those of functionals that match molecular beams, one of them RPBE), the mean absolute error was 0.41 eV (46% of the mean size) in rev-vdW-DF2, 0.50 (55%) in r²SCAN+rVV10, 0.35 (39%) in optB88-vdW and 0.16 (18%) in RPBE. On average rev-vdW-DF2 put the 7 from the gas 0.56 eV (77%) too low, the 5 splittings on the surface 0.29 eV (31%) too low and the 3 recombinations 0.28 eV (22%) too high. In rev-vdW-DF2, 29 differences between them of over 0.2 eV (0.87 on average) were 58% off, and 86% had the right sign. So rev-vdW-DF2 missed our pass mark (0.2 eV and 25%, with differences under 50% off and 85% right in sign). RPBE met it. Trends between faces are barely tested. No measured case had a halogen, a precursor or a large ligand, or was on Mo or a silicide.", "In all 26 whole reactions that were checked against tabulated enthalpies (of metal halides, carbonyls and RuO₄), all four methods put the way from the gaseous precursor to the film too far uphill, by a mean 1.6 to 1.9 eV a molecule (47% to 57% of the mean size). Their spread doesn't show this error, and how it's shared among the steps is unknown.", "A random 162 steps were searched again on PET-MAD alone, about three times as hard and from another seed. In rev-vdW-DF2 its top was over 0.1 eV lower (about 14% of a typical barrier) in 24, and that much higher in 11. Only 10 of the lower ones were converged saddles that lead to the products, and those were at most 0.5 eV lower.", "As a test of the program alone, VASP made r²SCAN+rVV10 single points on the same structures for 1099 steps of smaller fragments without spin. Its barriers differed from our DFT code's by a mean 0.004 eV (0.6% of their mean size), and by at most 0.03."], "outcome": "The top is a saddle that was converged on DFT's forces, with a negative curvature along its mode. DFT relaxations from its two sides gave the structures before and after it. Those could stop at 0.05 eV/Å, so either may be a shelf and no true minimum.", "top_above_the_reactants_eV": {"rev-vdW-DF2": 0.14, "r²SCAN+rVV10": 0.17, "optB88-vdW": 0.18, "RPBE": 0.25, "range": "0.11 eV, 59% of their mean size (0.04 eV without RPBE)"}, "reaction_energy_eV": {"rev-vdW-DF2": -0.72, "r²SCAN+rVV10": -0.82, "optB88-vdW": -0.62, "RPBE": -0.35, "range": "0.47 eV, 75% of their mean size (0.20 eV without RPBE)", "signs": "agree"}, "rates": {"about": "By transition-state theory, at kT/h over the highest in free energy of the top and the two sides, with no tunnelling, diffusion or count of equivalent paths. Where two fragments meet, a constant is per site, and is to be multiplied by both coverages. The adsorbate's atoms vibrate harmonically on a rigid slab, with imaginary modes and those under 50 cm⁻¹ raised to that, which understates the entropy of what is loosely bound.", "°C": [200, 300, 400], "forward": {"rev-vdW-DF2_zero_point_change_to_the_top_eV": -0.07, "rev-vdW-DF2_prefactor_over_the_top_at_300_°C_per_s": "9.2e+12", "log10_rate_constant_per_s": {"rev-vdW-DF2": [12.2, 12.3, 12.5], "r²SCAN+rVV10": [11.9, 12.1, 12.3], "optB88-vdW": [11.8, 12.0, 12.2], "RPBE": [11.0, 11.4, 11.7], "range": [1.2, 0.9, 0.8], "range_without_RPBE": [0.4, 0.3, 0.3]}}, "backward": {"rev-vdW-DF2_zero_point_change_to_the_top_eV": -0.06, "rev-vdW-DF2_prefactor_over_the_top_at_300_°C_per_s": "7.5e+13", "log10_rate_constant_per_s": {"rev-vdW-DF2": [5.3, 6.8, 7.9], "r²SCAN+rVV10": [3.9, 5.7, 6.9], "optB88-vdW": [5.9, 7.3, 8.4], "RPBE": [8.0, 9.1, 9.9], "range": [4.1, 3.4, 3.0], "range_without_RPBE": [2.0, 1.6, 1.5]}}}, "in_rev-vdW-DF2": {"apart": {"Ni(tmeda)(CH3)Cl*": "Ni to 1 Al and 2 Ni; C to 1 Al; Cl to 1 Al", "Ni(tmeda)Cl*": "Ni to 2 Al and 2 Ni; N to 1 Al; Cl to 1 Ni", "CH3*": "C to 1 Al and 2 Ni"}, "along_the_path": {"before": {"eV_against_the_top_on_the_structures_mesh": -0.03, "parting_Ni1–C2_Å": 2.14, "bonded": "Ni to 2 Al and 1 Ni; C to 1 Al; Cl to 1 Al and 1 Ni"}, "top": {"eV_against_the_top_on_the_structures_mesh": 0.0, "parting_Ni1–C2_Å": 2.25, "bonded": "Ni to 2 Al and 1 Ni; C to 1 Al; Cl to 1 Al and 1 Ni"}, "after": {"eV_against_the_top_on_the_structures_mesh": -0.45, "parting_Ni1–C2_Å": 4.08, "bonded": "Ni to 2 Al and 2 Ni; C to 1 Al and 1 Ni; Cl to 1 Ni"}}, "at_the_top": {"bonds_to_the_slab_Å": {"Ni1–Al(s)": [2.31, 2.35], "Ni1–Ni(s)": [2.47], "C2–Al(s)": [2.15], "Cl30–Ni(s)": [2.41], "Cl30–Al(s)": [2.46]}, "own_bonds_Å": {"Ni1–C2": 2.25, "C6–N10": 1.46, "N10–C11": 1.46, "N10–C15": 1.46, "C15–C18": 1.52, "Ni1–N21": 2.06, "C18–N21": 1.5, "N21–C22": 1.48, "N21–C26": 1.49, "Ni1–Cl30": 2.55}, "bader_charge_e": -1.49, "bader_charges_e": {"Ni1": -0.28, "C2": -0.61, "C6": 0.33, "N10": -0.95, "C11": 0.34, "C15": 0.32, "C18": 0.28, "N21": -0.92, "C22": 0.29, "C26": 0.29, "Cl30": -0.69}, "work_function_eV": {"clean": 4.87, "with_it": 4.01}, "d_band_centre_of_the_bonded_atoms_when_clean_eV": -1.54, "largest_move_of_a_slab_atom_Å": 0.16, "wavenumbers_cm-1": "38 45 52 57 64 75 82 90 112 115 125 155 171 179 205 209 242 246 253 279 290 303 322 337 346 359 387 431 440 471 552 565 601 759 794 908 935 980 1005 1023 1033 1069 1082 1087 1126 1133 1155 1187 1189 1218 1247 1274 1294 1336 1344 1355 1366 1390 1392 1401 1411 1417 1424 1429 1431 1435 1442 1443 1447 1454 1456 2730 2744 2813 2816 2825 2888 2892 2905 2944 2949 2967 2975 2978 2986 3004 3014 3020 3031 3068", "structure_Å": "Ni1 0.00 0.00 1.70; C2 1.60 1.56 2.01; H3 2.56 1.31 2.48; H4 0.80 1.43 2.78; H5 1.58 2.67 1.87; C6 -4.25 -0.76 4.25; H7 -4.71 -0.40 5.18; H8 -4.06 0.10 3.59; H9 -4.98 -1.44 3.75; N10 -3.00 -1.44 4.56; C11 -3.22 -2.53 5.50; H12 -3.89 -3.31 5.08; H13 -3.68 -2.14 6.42; H14 -2.27 -3.01 5.78; C15 -2.36 -1.89 3.33; H16 -2.44 -1.08 2.58; H17 -2.91 -2.76 2.89; C18 -0.89 -2.29 3.43; H19 -0.71 -2.88 4.35; H20 -0.65 -2.94 2.57; N21 0.09 -1.16 3.40; C22 1.45 -1.76 3.48; H23 2.20 -0.96 3.46; H24 1.61 -2.42 2.63; H25 1.56 -2.33 4.42; C26 -0.11 -0.30 4.59; H27 -1.09 0.19 4.55; H28 -0.05 -0.90 5.52; H29 0.69 0.46 4.62; Cl30 -1.84 1.73 2.00; Al(s) 1.66 0.53 0.13; Al(s) -0.84 -1.24 -0.06; Ni(s) -0.85 1.37 -0.17; Al(s) -3.21 2.21 0.02"}}, "notes": ["Whatever has over nine atoms other than H is in a wider cell than the rest. Each energy is taken against its own cell's clean slab."], "doubts": ["Some of these results are doubtful; see the notes after them."], "notes_on_the_results": {"doubts": ["Ni(tmeda)(CH3)Cl* is 0.14 eV higher in rev-vdW-DF2 in the lowest pose found with no bond past the usual limit.", "On a rigid slab the saddle has no imaginary mode, so its lowest one is left out of the rates."]}, "run_times": ["a search for a fragment's poses with the learned potential PET-MAD (142 atoms): 1,289 s on 16 vCPUs (Intel Xeon).", "a search for a step's saddles with the learned potential PET-MAD (142 atoms): 1,926 s on 16 vCPUs (AMD EPYC).", "rev-vdW-DF2 search for a saddle and its ends in our DFT code, with the learned potential PET-MAD choosing the steps, 2 runs (142 atoms): 1,229 to 1,831 s each on 16 vCPUs (AMD EPYC, Intel Xeon).", "rev-vdW-DF2 relaxation of a slab in our DFT code (112 atoms): 39 s on 16 vCPUs (AMD EPYC).", "rev-vdW-DF2 single point on a slab in our DFT code, with a search for lower electronic states, 3 runs (112 to 142 atoms): 30 to 417 s each on 16 vCPUs (AMD EPYC).", "r²SCAN+rVV10 single point on a slab in our DFT code, with a search for lower electronic states, 2 runs (112 to 142 atoms): 181 to 459 s each on 16 vCPUs (AMD EPYC, Intel Xeon).", "optB88-vdW single point on a slab in our DFT code, with a search for lower electronic states, 2 runs (112 to 142 atoms): 49 to 352 s each on 16 vCPUs (AMD EPYC, Intel Xeon).", "RPBE single point on a slab in our DFT code, with a search for lower electronic states, 2 runs (112 to 142 atoms): 39 to 95 s each on 16 vCPUs (AMD EPYC, Intel Xeon).", "searches for saddles and their ends with a learned potential, and not DFT (142 atoms): 42 s on one shared H100.", "rev-vdW-DF2 force constants of an adsorbate by finite differences in our DFT code, 5 runs (142 atoms): 1,106 to 3,778 s each on 16 vCPUs (AMD EPYC, Intel Xeon)."]}